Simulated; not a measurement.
{"formula": "RbFeS2", "space_group": "C2/c", "property": "orbital make-up of the electronic states", "method": {"name": "r²SCAN+rVV10, with Löwdin's projections of the states", "program": "our DFT code", "known_error": "In our tests on 61 crystals, our DFT code and VASP agreed within 0.05 eV on a centre and 1 point on a share nine times in ten, but another choice of orbitals often changes a share by 10 to 60% of itself, and typically moves a centre by 0.1 eV, or by 0.3 for an early metal's d and 0.7 for a metal's p."}, "notes": ["Our DFT code projects the states on free atoms' orbitals, made orthogonal by Löwdin's method, and our own script averages over energy, so counts and shares are approximate.", "A shell's centre is the mean energy of the middle 80% of its filled states, over all its element's atoms, and its marks are the means around their 10% and 90% points. Its count includes its share of the bonds, so a formally empty shell has one too.", "Energies are from the valence-band top, and states are counted down to −12 eV, or −17 for Rb 4p and S 3p. A shell may have gaps between its marks, so its centre is a mean and needn't be a level. Weight in a distant band can pull a mark far out, and the centre too.", "The shares of the highest filled and the lowest empty state are means over any states that are degenerate with them. Those within 0.3 eV can differ, since a flatter band nearby can outweigh that state.", "The rest of the states lies in shells that aren't named, such as most elements' outer s, or in no orbital, as between the atoms. Most metals' empty p shells aren't projected on, so their neighbours' counts and shares take in part of that weight.", "These states are calculated without spin–orbit coupling, which would split Rb 4p.", "The remaining notes are on the crystal's structure and ground state.", "Without a U, the gap in r²SCAN+rVV10 of a compound with moments on an open d shell can be several times too narrow.", "r²SCAN+rVV10 can choose the wrong magnetic order, or give one to a crystal that really has none."], "values": {"filled_shells": {"Rb 4p": {"electrons_per_atom": 6.0, "centre_eV": -10.6, "lower_mark_eV": -10.7, "upper_mark_eV": -10.5}, "Fe 3d": {"electrons_per_atom": 6.3, "centre_eV": -3.64, "lower_mark_eV": -4.9, "upper_mark_eV": -1.2}, "S 3p": {"electrons_per_atom": 4.9, "centre_eV": -2.52, "lower_mark_eV": -4.5, "upper_mark_eV": -0.6}}, "shares_within_0.3_eV_of_the_valence_band_top_percent": {"S 3p": 79, "Fe 3d": 18, "the rest": 3}, "shares_within_0.3_eV_of_the_conduction_band_bottom_percent": {"Fe 3d": 79, "S 3p": 16, "the rest": 5}, "shares_of_the_highest_filled_state_percent": {"S 3p": 82, "Fe 3d": 16, "the rest": 2}, "shares_of_the_lowest_empty_state_percent": {"Fe 3d": 86, "S 3p": 9, "the rest": 5}}, "structure": {"cell": {"a": 7.14, "b": 11.604, "c": 5.44, "beta": 112.36}, "sites": [["Rb", "4e", 0, 0.1442, 0.25], ["Fe", "4e", 0, 0.5026, 0.25], ["S", "8f", 0.191, 0.3935, 0.0997]], "relaxed_in": "r²SCAN+rVV10", "starting_structure": "a calculated one from the Materials Project"}, "ground_state": {"method": "r²SCAN+rVV10", "program": "our DFT code", "energy_above_hull_meV_per_atom": 0, "magnetic_order": "antiferromagnetic"}, "notes_on_the_results": {"notes": ["The highest energy at which Rb 4p holds most of the states is −10.45 eV, and the next band begins 5.00 eV above that."]}, "run_times": {"this_property": ["Our DFT code, r²SCAN+rVV10 single point with density of states (8 atoms, 5×5×5 k-mesh, 1,100-point k-mesh for the density of states, spin-polarised): 96 s on 16 vCPUs (AMD EPYC)."]}}